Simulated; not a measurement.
{"formula": "La4NiAl", "space_group": "P2_1/m", "property": "relaxed structure and formation energy", "method": {"name": "r²SCAN", "program": "dft", "known_error": "On alloys and other crystals with few anions or none in our tests, it missed measured formation enthalpies by 0.05 eV per atom and volumes by 1.5% on average. Its competing phases and elements may have used any of our builds. Put on one zero, their energies agreed within 0.13 meV per atom in nine of ten, but about one magnetic run in fifty ended in another state."}, "notes": ["A learned potential took the relaxation's first steps, and DFT finished it. No distortion of lower symmetry was looked for, except any that an order of spins or orbitals brings, so the crystal may be unstable against one.", "The hull is built from a list of measured and predicted phases of these elements, in the same method. Most of those were relaxed by a learned potential and then loosely by DFT, which in a few left the potential's cell as it was.", "In our tests the cohesive energies of 22 transition metals missed by 0.4 eV per atom on average, and a compound carries its elements' errors in proportion.", "The states at the Fermi level are averaged over about 0.1 eV.", "A label such as La1 counts that element's sites, in the structure's order.", "The formation energy is relative to double hcp La, ferromagnetic fcc Ni and fcc Al.", "Our list of phases has no other structure of this formula, so none was compared."], "caution": "Some of these results are doubtful; see the notes after them.", "structure": {"cell": {"a": 5.739, "b": 7.179, "c": 8.65, "beta": 102.47}, "sites": [["La", "2e", 0.1135, 0.25, 0.0361], ["La", "2e", 0.7863, 0.25, 0.6068], ["La", "4f", 0.3608, 0.5095, 0.7598], ["Ni", "2e", 0.6423, 0.25, 0.9514], ["Al", "2e", 0.2229, 0.25, 0.4144]], "relaxed_in": "r²SCAN", "before_relaxation": {"source": "a calculated one from the Alexandria database", "space_group": "P2_1/m", "cell": {"a": 5.692, "b": 7.2, "c": 8.626, "beta": 101.88}, "sites": [["La", "2e", 0.116, 0.25, 0.0368], ["La", "2e", 0.7887, 0.25, 0.6117], ["La", "4f", 0.3532, 0.5134, 0.752], ["Ni", "2e", 0.6309, 0.25, 0.9555], ["Al", "2e", 0.2235, 0.25, 0.414]]}}, "values": {"formation_energy_eV_per_atom": -0.22, "energy_above_hull_meV_per_atom": 58, "cohesive_energy_eV_per_atom": 4.22, "band_gap_eV": 0.0, "states_at_fermi_level_per_eV_per_atom": 0.95, "unenhanced_sommerfeld_coefficient_mJ_per_K2_per_mol_of_atoms": 2.24, "density_g_per_cm3": 6.12, "volume_Å3_per_atom": 29.0, "magnetic_order": "ferromagnetic", "kind_of_order_is_decided_in_this_method": false, "net_moment_μB_per_formula_unit": 0.42, "dimensions_of_bonding": 3, "is_polar": false, "nearest_neighbours_Å": {"La–Ni": 2.64, "La–Al": 3.2}, "neighbours": {"La1": "2 Ni at 2.64 and 3.27 Å, 1 Al at 3.20 Å and 9 La at 3.56 to 3.95 Å [2 more Ni at 3.85 Å]", "La2": "1 Ni at 3.26 Å, 4 Al (1 at 3.29, 1 at 3.30 and 2 at 3.59 Å) and 7 La (4 at 3.55, 2 at 3.77 and 1 at 3.78 Å)", "La3": "2 Ni at 2.77 and 3.04 Å (90° apart), 8 La at 3.45 to 3.95 Å and 3 Al (1 at 3.46, 1 at 3.54 and 1 at 3.78 Å)", "Ni": "7 La at 2.64 to 3.27 Å", "Al": "11 La at 3.20 to 3.78 Å"}, "lowest_mixture_of_other_formulas": [{"formula": "La3Al", "space_group": "P6_3/mmc", "share_of_atoms": 0.462, "formation_energy_eV_per_atom": -0.259, "structure_is_from": "the Materials Project"}, {"formula": "La7Ni3", "space_group": "P6_3mc", "share_of_atoms": 0.385, "formation_energy_eV_per_atom": -0.2, "structure_is_from": "the Materials Project"}, {"formula": "LaNiAl", "space_group": "C2/m", "share_of_atoms": 0.154, "formation_energy_eV_per_atom": -0.532, "structure_is_from": "OQMD"}], "energy_above_that_mixture_meV_per_atom": 58}, "notes_on_the_results": {"notes": ["The magnetic order is undecided, since a rougher run with opposed spins, which are slight within the atomic spheres, ended near or below parallel spins and wasn't followed up. DFT often gives a metal weak moments that the real one lacks, so this one's may not be real."]}, "run_times": {"relaxation_and_ground_state": ["The learned potential PET-OMat, first guess at the structure, which DFT may not use (12 atoms): 9 s on 4 vCPUs (AMD EPYC).", "r²SCAN single point, 2 runs (12 atoms): 18 s (96 k-points, light settings) and 38 s (30 k-points, spin-polarised) on 4 vCPUs (AMD EPYC).", "r²SCAN single point, 12 runs (12 atoms): from 18 s (96 k-points, spin-polarised, light settings) to 68 s (270 k-points, spin-polarised) on 16 vCPUs (AMD EPYC), summing to 5.8 min.", "r²SCAN relaxation (12 atoms, 126 k-points, spin-polarised, 12 steps): 2.7 min on 16 vCPUs (AMD EPYC).", "r²SCAN single point with band energies (12 atoms, 270 k-points, bands at 210 k-points, spin-polarised): 1.8 min on 16 vCPUs (AMD EPYC).", "Together these used 2.8 vCPU-hours."]}}